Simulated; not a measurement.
{"formula": "Mg3TiRh4", "space_group": "R-3m", "property": "Bader charges", "method": {"name": "r²SCAN, with Bader's analysis of the density", "program": "our DFT code", "known_error": "In our tests on over 100 crystals, our DFT code's and VASP's mean charges of an element differed by 0.01 e in the median, and by about 0.3 e at most, in perchlorates, where our DFT code's match a calculation with all the electrons."}, "notes": ["Sites are numbered by element in the order of the structure's list, and are given only where an element's atoms differ by 0.05 e or more.", "A Bader charge is not an oxidation state: in a salt it's usually smaller, and in an alloy it also counts how the atoms share the space.", "Our own script averages the atoms' charges, and gives any maximum of the density on a bond between two like atoms of a non-metal or metalloid to those atoms.", "Electrons between the atoms, as in an electride, count as an atom's unless the density has a maximum there."], "structure": {"cell": {"a": 4.368, "c": 21.23}, "sites": [["Mg", "3a", 0, 0, 0], ["Mg", "6c", 0, 0, 0.2521], ["Ti", "3b", 0, 0, 0.5], ["Rh", "6c", 0, 0, 0.1273], ["Rh", "6c", 0, 0, 0.3788]], "relaxed_in": "r²SCAN", "starting_structure": "a calculated one from the Alexandria database"}, "values": {"mean_charges_e": {"Mg": 1.58, "Ti": 1.52, "Rh": -1.57}, "charges_of_unlike_sites_e": {"Rh1": -1.44, "Rh2": -1.69}, "mean_basin_volumes_Å3": {"Mg": 5.1, "Ti": 9.4, "Rh": 23.1}}, "ground_state": {"method": "r²SCAN", "program": "our DFT code", "energy_above_hull_meV_per_atom": 3, "magnetic_order": "none"}, "run_times": {"this_property": ["Our DFT code, r²SCAN single point with Bader charges (8 atoms, 864 k-points): 18 s on 4 vCPUs (AMD EPYC)."]}}